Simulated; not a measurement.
{"formula": "CrTi3S6", "space_group": "P-31c", "property": "electric field gradients and quadrupole couplings", "method": {"name": "r²SCAN", "program": "dft", "known_error": "In our tests on 74 crystals, none a known magnet or with a U, 83 quadrupole couplings lay typically 10% from the measured ones, but small ones can be far off, and in four salts with nearly degenerate d orbitals Fe's Mössbauer splittings were mostly 1.6 to 3 times too large."}, "notes": ["The gradients are for atoms at rest. Vzz is the tensor's principal value of largest size. A coupling is the size of eQVzz/h, for the isotope's tabulated quadrupole moment Q (Stone, IAEA, INDC(NDS)-0833, 2021). A site's number counts its element's sites in the structure's order.", "The gradients are those of the magnetic state, whose order, uneven filling of the orbitals or slight distortion can give a site a gradient or an asymmetry that the structure's symmetry forbids. Where it makes a site's atoms differ, the largest is given. An NQR line leaves out the hyperfine field of that order, which would split it.", "The remaining notes are on the crystal's structure and ground state.", "Without a U, r²SCAN can turn an insulating sulfide or selenide with moments into a metal, as r²SCAN did GaV₄S₈ in our tests, though most such metals had no gap in HSE06 either.", "r²SCAN can give a metal moments that are too large, or that the real one lacks, and can choose the wrong order."], "caution": "Some of these results are doubtful; see the notes after them.", "structure": {"cell": {"a": 5.915, "c": 11.682}, "sites": [["Cr", "2c", "1/3", "2/3", 0.25], ["Ti", "2b", 0, 0, 0], ["Ti", "4f", "1/3", "2/3", 0.508], ["S", "12i", 0.0065, 0.3362, 0.1236]], "relaxed_in": "r²SCAN", "starting_structure": "a calculated one from the Open Quantum Materials Database"}, "values": {"sites": {"Cr": {"Vzz_1e21_V_per_m2": -1.1, "asymmetry": 0.0, "isotope": "53Cr", "quadrupole_coupling_size_MHz": 4.0, "highest_NQR_line_MHz": 2.0}, "Ti1": {"Vzz_1e21_V_per_m2": -1.6, "asymmetry": 0.0, "Vzz_axis": "along c", "isotope": "49Ti", "quadrupole_coupling_size_MHz": 9.55, "highest_NQR_line_MHz": 2.05}, "Ti2": {"Vzz_1e21_V_per_m2": -2.38, "asymmetry": 0.0, "Vzz_axis": "along c", "isotope": "49Ti", "quadrupole_coupling_size_MHz": 14.2, "highest_NQR_line_MHz": 3.05}, "S": {"Vzz_1e21_V_per_m2": 2.9, "asymmetry": 0.59, "isotope": "33S", "quadrupole_coupling_size_MHz": 4.86, "highest_NQR_line_MHz": 2.57}}}, "ground_state": {"method": "r²SCAN", "program": "dft", "energy_above_hull_meV_per_atom": 2, "magnetic_order": "antiferromagnetic"}, "notes_on_the_results": {"notes": ["At Cr and S, a coarser mesh of k-points may change the gradient by up to a quarter, or by 0.04 × 10²¹ V/m² where it is small."]}, "run_times": {"this_property": ["r²SCAN single point with electric field gradients, 2 runs (20 atoms, spin-polarised): 78 s (324 k-points) and 2.2 min (600 k-points) on 16 vCPUs (Intel Xeon)."]}}